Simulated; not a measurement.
{"formula": "Na2Zn(SO4)2·4H2O", "space_group": "P2_1/c", "property": "infrared spectrum", "method": {"name": "r²SCAN, from the harmonic vibrations at Γ and the Born charges", "program": "dft", "known_error": "In our tests of r²SCAN on 200 measured infrared and Raman lines of 41 crystals, half of the frequencies were within 1.6% and nine in ten within 7%, soft ones worst, but no intensity was compared with a measurement."}, "notes": ["By symmetry, the optical modes are 36Ag + 36Bg, seen in Raman spectra alone; and 38Au + 37Bu, seen in infrared spectra alone.", "Only a few kinds of bond are examined in naming a mode's motion, so it may also stretch others.", "The lines are at their harmonic, transverse frequencies. Stability away from Γ wasn't calculated. Intensities are areas, averaged over directions and for a mole of the formula as it's written. A relative one has the largest as 100, and is null where symmetry forbids the line. Brackets give the direction of the field that is absorbed. Only the main shares of the kinetic energy are given.", "Harmonic stretches of bonds to H lie several per cent above the real ones.", "The remaining notes are on the crystal's structure and ground state.", "The gap in r²SCAN is typically 20 to 30% too narrow, by our tests."], "caution": "Some of these results are doubtful; see the notes after them.", "structure": {"cell": {"a": 5.468, "b": 8.221, "c": 11.028, "beta": 99.56}, "sites": [["Na", "4e", 0.1214, 0.0728, 0.3639], ["Zn", "2a", 0, 0, 0], ["H", "4e", 0.2205, 0.6375, 0.3421], ["H", "4e", 0.2372, 0.7231, 0.0125], ["H", "4e", 0.233, 0.0531, 0.8189], ["H", "4e", 0.3253, 0.6969, 0.6378], ["S", "4e", 0.3791, 0.213, 0.6369], ["O", "4e", 0.1226, 0.5364, 0.3349], ["O", "4e", 0.1755, 0.7155, 0.5773], ["O", "4e", 0.2145, 0.0839, 0.5795], ["O", "4e", 0.3224, 0.1297, 0.0729], ["O", "4e", 0.3569, 0.2291, 0.7695], ["O", "4e", 0.3563, 0.673, 0.8692]], "relaxed_in": "r²SCAN", "starting_structure": "a measured one from the Crystallography Open Database"}, "values": {"infrared_active_lines": 75, "strongest_line_cm-1": 3510, "its_intensity_km_per_mol": 2190, "total_intensity_km_per_mol": 19488, "highest_polar_longitudinal_frequency_cm-1": 3540, "lines": [{"frequency_cm-1": 64, "symmetry": "Bu (⊥ b)", "relative_intensity": 0, "raman_active": false, "kinetic_energy": "O 59%, Zn 23%"}, {"frequency_cm-1": 75, "symmetry": "Au (∥ b)", "relative_intensity": 0, "raman_active": false, "kinetic_energy": "Zn 46%, O 36%"}, {"frequency_cm-1": 80, "symmetry": "Bg", "relative_intensity": null, "raman_active": true, "kinetic_energy": "O 67%, S 18%"}, {"frequency_cm-1": 81, "symmetry": "Ag", "relative_intensity": null, "raman_active": true, "kinetic_energy": "O 73%"}, {"frequency_cm-1": 83, "symmetry": "Ag", "relative_intensity": null, "raman_active": true, "kinetic_energy": "O 73%, S 20%", "motion": "shifts SO₄ groups"}, {"frequency_cm-1": 87, "symmetry": "Au (∥ b)", "relative_intensity": 0, "raman_active": false, "kinetic_energy": "O 67%, Zn 23%"}, {"frequency_cm-1": 88, "symmetry": "Bg", "relative_intensity": null, "raman_active": true, "kinetic_energy": "O 82%"}, {"frequency_cm-1": 99, "symmetry": "Bg", "relative_intensity": null, "raman_active": true, "kinetic_energy": "O 72%, Na 15%"}, {"frequency_cm-1": 101, "symmetry": "Bu (⊥ b)", "relative_intensity": 0, "raman_active": false, "kinetic_energy": "O 74%"}, {"frequency_cm-1": 108, "symmetry": "Ag", "relative_intensity": null, "raman_active": true, "kinetic_energy": "O 69%, S 21%", "motion": "shifts SO₄ groups"}, {"frequency_cm-1": 109, "symmetry": "Au (∥ b)", "relative_intensity": 0, "raman_active": false, "kinetic_energy": "O 45%, Zn 26%"}, {"frequency_cm-1": 111, "symmetry": "Bu (⊥ b)", "relative_intensity": 3, "raman_active": false, "kinetic_energy": "O 49%, Zn 29%"}, {"frequency_cm-1": 121, "symmetry": "Au (∥ b)", "relative_intensity": 0, "raman_active": false, "kinetic_energy": "O 66%, Zn 19%"}, {"frequency_cm-1": 121, "symmetry": "Ag", "relative_intensity": null, "raman_active": true, "kinetic_energy": "O 72%, S 18%", "motion": "shifts SO₄ groups"}, {"frequency_cm-1": 122, "symmetry": "Bu (⊥ b)", "relative_intensity": 2, "raman_active": false, "kinetic_energy": "Zn 45%, O 38%"}, {"frequency_cm-1": 123, "symmetry": "Au (∥ b)", "relative_intensity": 0, "raman_active": false, "kinetic_energy": "O 61%, S 17%", "motion": "shifts SO₄ groups"}, {"frequency_cm-1": 127, "symmetry": "Bg", "relative_intensity": null, "raman_active": true, "kinetic_energy": "O 75%"}, {"frequency_cm-1": 133, "symmetry": "Bg", "relative_intensity": null, "raman_active": true, "kinetic_energy": "O 56%, Na 30%"}, {"frequency_cm-1": 136, "symmetry": "Bu (⊥ b)", "relative_intensity": 3, "raman_active": false, "kinetic_energy": "Zn 44%, O 40%"}, {"frequency_cm-1": 137, "symmetry": "Au (∥ b)", "relative_intensity": 3, "raman_active": false, "kinetic_energy": "O 39%, Zn 28%, Na 22%"}, {"frequency_cm-1": 140, "symmetry": "Au (∥ b)", "relative_intensity": 0, "raman_active": false, "kinetic_energy": "Na 45%, O 27%, Zn 23%"}, {"frequency_cm-1": 142, "symmetry": "Ag", "relative_intensity": null, "raman_active": true, "kinetic_energy": "O 58%, Na 40%"}, {"frequency_cm-1": 146, "symmetry": "Ag", "relative_intensity": null, "raman_active": true, "kinetic_energy": "Na 71%, O 23%"}, {"frequency_cm-1": 152, "symmetry": "Bu (⊥ b)", "relative_intensity": 0, "raman_active": false, "kinetic_energy": "O 66%, Na 17%"}, {"frequency_cm-1": 153, "symmetry": "Bg", "relative_intensity": null, "raman_active": true, "kinetic_energy": "O 54%, Na 29%, S 15%"}, {"frequency_cm-1": 165, "symmetry": "Ag", "relative_intensity": null, "raman_active": true, "kinetic_energy": "O 70%, Na 24%"}, {"frequency_cm-1": 166, "symmetry": "Bu (⊥ b)", "relative_intensity": 5, "raman_active": false, "kinetic_energy": "Na 41%, Zn 27%, O 26%"}, {"frequency_cm-1": 168, "symmetry": "Au (∥ b)", "relative_intensity": 0, "raman_active": false, "kinetic_energy": "O 67%, Zn 27%"}, {"frequency_cm-1": 175, "symmetry": "Au (∥ b)", "relative_intensity": 4, "raman_active": false, "kinetic_energy": "Na 71%, O 19%"}, {"frequency_cm-1": 176, "symmetry": "Bg", "relative_intensity": null, "raman_active": true, "kinetic_energy": "Na 54%, O 40%"}, {"frequency_cm-1": 185, "symmetry": "Bu (⊥ b)", "relative_intensity": 6, "raman_active": false, "kinetic_energy": "Na 49%, O 35%"}, {"frequency_cm-1": 187, "symmetry": "Ag", "relative_intensity": null, "raman_active": true, "kinetic_energy": "O 50%, Na 45%"}, {"frequency_cm-1": 192, "symmetry": "Bg", "relative_intensity": null, "raman_active": true, "kinetic_energy": "Na 51%, O 37%"}, {"frequency_cm-1": 196, "symmetry": "Bu (⊥ b)", "relative_intensity": 1, "raman_active": false, "kinetic_energy": "O 55%, Na 28%"}, {"frequency_cm-1": 201, "symmetry": "Au (∥ b)", "relative_intensity": 2, "raman_active": false, "kinetic_energy": "O 69%, Na 18%", "motion": "shifts H₂O groups"}, {"frequency_cm-1": 202, "symmetry": "Ag", "relative_intensity": null, "raman_active": true, "kinetic_energy": "O 63%, Na 26%", "motion": "shifts H₂O groups"}, {"frequency_cm-1": 203, "symmetry": "Bg", "relative_intensity": null, "raman_active": true, "kinetic_energy": "O 56%, Na 34%"}, {"frequency_cm-1": 206, "symmetry": "Ag", "relative_intensity": null, "raman_active": true, "kinetic_energy": "O 78%", "motion": "turns SO₄ groups"}, {"frequency_cm-1": 207, "symmetry": "Bu (⊥ b)", "relative_intensity": 6, "raman_active": false, "kinetic_energy": "O 52%, Na 28%"}, {"frequency_cm-1": 209, "symmetry": "Au (∥ b)", "relative_intensity": 0, "raman_active": false, "kinetic_energy": "O 58%, Na 20%"}, {"frequency_cm-1": 218, "symmetry": "Bg", "relative_intensity": null, "raman_active": true, "kinetic_energy": "O 74%, Na 17%"}, {"frequency_cm-1": 226, "symmetry": "Bu (⊥ b)", "relative_intensity": 0, "raman_active": false, "kinetic_energy": "O 65%, Na 28%"}, {"frequency_cm-1": 226, "symmetry": "Au (∥ b)", "relative_intensity": 0, "raman_active": false, "kinetic_energy": "O 53%, Na 31%"}, {"frequency_cm-1": 228, "symmetry": "Bg", "relative_intensity": null, "raman_active": true, "kinetic_energy": "O 87%", "motion": "shifts H₂O groups"}, {"frequency_cm-1": 232, "symmetry": "Au (∥ b)", "relative_intensity": 2, "raman_active": false, "kinetic_energy": "O 80%", "motion": "shifts H₂O groups"}, {"frequency_cm-1": 239, "symmetry": "Ag", "relative_intensity": null, "raman_active": true, "kinetic_energy": "O 76%", "motion": "shifts H₂O groups"}, {"frequency_cm-1": 242, "symmetry": "Bu (⊥ b)", "relative_intensity": 5, "raman_active": false, "kinetic_energy": "O 76%", "motion": "shifts H₂O groups"}, {"frequency_cm-1": 257, "symmetry": "Ag", "relative_intensity": null, "raman_active": true, "kinetic_energy": "O 80%", "motion": "shifts H₂O groups"}, {"frequency_cm-1": 263, "symmetry": "Au (∥ b)", "relative_intensity": 3, "raman_active": false, "kinetic_energy": "O 78%"}, {"frequency_cm-1": 268, "symmetry": "Bu (⊥ b)", "relative_intensity": 0, "raman_active": false, "kinetic_energy": "O 82%"}, {"frequency_cm-1": 271, "symmetry": "Bg", "relative_intensity": null, "raman_active": true, "kinetic_energy": "O 77%", "motion": "shifts H₂O groups"}, {"frequency_cm-1": 274, "symmetry": "Au (∥ b)", "relative_intensity": 0, "raman_active": false, "kinetic_energy": "O 69%, Na 21%", "motion": "shifts H₂O groups"}, {"frequency_cm-1": 274, "symmetry": "Bg", "relative_intensity": null, "raman_active": true, "kinetic_energy": "O 81%", "motion": "shifts H₂O groups"}, {"frequency_cm-1": 280, "symmetry": "Ag", "relative_intensity": null, "raman_active": true, "kinetic_energy": "O 72%, Na 19%", "motion": "shifts H₂O groups"}, {"frequency_cm-1": 283, "symmetry": "Bu (⊥ b)", "relative_intensity": 2, "raman_active": false, "kinetic_energy": "O 70%, Na 20%", "motion": "shifts H₂O groups"}, {"frequency_cm-1": 288, "symmetry": "Ag", "relative_intensity": null, "raman_active": true, "kinetic_energy": "O 85%", "motion": "shifts H₂O groups"}, {"frequency_cm-1": 302, "symmetry": "Bg", "relative_intensity": null, "raman_active": true, "kinetic_energy": "O 78%", "motion": "shifts H₂O groups"}, {"frequency_cm-1": 338, "symmetry": "Au (∥ b)", "relative_intensity": 1, "raman_active": false, "kinetic_energy": "O 75%, Zn 15%", "motion": "shifts H₂O groups"}, {"frequency_cm-1": 340, "symmetry": "Bu (⊥ b)", "relative_intensity": 0, "raman_active": false, "kinetic_energy": "O 74%, Zn 17%", "motion": "shifts H₂O groups"}, {"frequency_cm-1": 370, "symmetry": "Ag", "relative_intensity": null, "raman_active": true, "kinetic_energy": "O 91%", "motion": "shifts H₂O groups"}, {"frequency_cm-1": 373, "symmetry": "Bg", "relative_intensity": null, "raman_active": true, "kinetic_energy": "O 92%", "motion": "shifts H₂O groups"}, {"frequency_cm-1": 389, "symmetry": "Au (∥ b)", "relative_intensity": 0, "raman_active": false, "kinetic_energy": "O 77%, Zn 18%", "motion": "shifts H₂O groups"}, {"frequency_cm-1": 400, "symmetry": "Bu (⊥ b)", "relative_intensity": 2, "raman_active": false, "kinetic_energy": "O 76%, Zn 17%", "motion": "shifts H₂O groups"}, {"frequency_cm-1": 437, "symmetry": "Au (∥ b)", "relative_intensity": 0, "raman_active": false, "kinetic_energy": "O 96%", "motion": "bends SO₄ groups"}, {"frequency_cm-1": 440, "symmetry": "Bg", "relative_intensity": null, "raman_active": true, "kinetic_energy": "O 96%", "motion": "bends SO₄ groups"}, {"frequency_cm-1": 440, "symmetry": "Bu (⊥ b)", "relative_intensity": 0, "raman_active": false, "kinetic_energy": "O 99%", "motion": "bends SO₄ groups"}, {"frequency_cm-1": 442, "symmetry": "Ag", "relative_intensity": null, "raman_active": true, "kinetic_energy": "O 99%", "motion": "bends SO₄ groups"}, {"frequency_cm-1": 462, "symmetry": "Bg", "relative_intensity": null, "raman_active": true, "kinetic_energy": "O 90%", "motion": "bends SO₄ groups"}, {"frequency_cm-1": 464, "symmetry": "Bu (⊥ b)", "relative_intensity": 2, "raman_active": false, "kinetic_energy": "O 94%", "motion": "bends SO₄ groups"}, {"frequency_cm-1": 472, "symmetry": "Ag", "relative_intensity": null, "raman_active": true, "kinetic_energy": "O 95%", "motion": "bends SO₄ groups"}, {"frequency_cm-1": 475, "symmetry": "Au (∥ b)", "relative_intensity": 2, "raman_active": false, "kinetic_energy": "O 90%", "motion": "bends SO₄ groups"}, {"frequency_cm-1": 523, "symmetry": "Bu (⊥ b)", "relative_intensity": 7, "raman_active": false, "kinetic_energy": "H 78%, O 17%", "motion": "turns H₂O groups"}, {"frequency_cm-1": 527, "symmetry": "Ag", "relative_intensity": null, "raman_active": true, "kinetic_energy": "H 81%", "motion": "turns H₂O groups"}, {"frequency_cm-1": 534, "symmetry": "Bg", "relative_intensity": null, "raman_active": true, "kinetic_energy": "H 82%, O 17%", "motion": "turns H₂O groups"}, {"frequency_cm-1": 536, "symmetry": "Au (∥ b)", "relative_intensity": 2, "raman_active": false, "kinetic_energy": "H 83%, O 16%", "motion": "turns H₂O groups"}, {"frequency_cm-1": 587, "symmetry": "Bg", "relative_intensity": null, "raman_active": true, "kinetic_energy": "O 64%, H 18%, S 18%", "motion": "bends SO₄ groups"}, {"frequency_cm-1": 596, "symmetry": "Bu (⊥ b)", "relative_intensity": 7, "raman_active": false, "kinetic_energy": "O 74%, S 21%", "motion": "bends SO₄ groups"}, {"frequency_cm-1": 599, "symmetry": "Au (∥ b)", "relative_intensity": 3, "raman_active": false, "kinetic_energy": "O 76%, S 21%", "motion": "bends SO₄ groups"}, {"frequency_cm-1": 601, "symmetry": "Ag", "relative_intensity": null, "raman_active": true, "kinetic_energy": "O 77%, S 20%", "motion": "bends SO₄ groups"}, {"frequency_cm-1": 604, "symmetry": "Bu (⊥ b)", "relative_intensity": 3, "raman_active": false, "kinetic_energy": "O 57%, H 30%", "motion": "bends SO₄ groups"}, {"frequency_cm-1": 607, "symmetry": "Bg", "relative_intensity": null, "raman_active": true, "kinetic_energy": "O 77%, S 20%", "motion": "bends SO₄ groups"}, {"frequency_cm-1": 607, "symmetry": "Ag", "relative_intensity": null, "raman_active": true, "kinetic_energy": "O 67%, S 18%", "motion": "bends SO₄ groups"}, {"frequency_cm-1": 607, "symmetry": "Au (∥ b)", "relative_intensity": 0, "raman_active": false, "kinetic_energy": "O 73%, S 19%", "motion": "bends SO₄ groups"}, {"frequency_cm-1": 613, "symmetry": "Ag", "relative_intensity": null, "raman_active": true, "kinetic_energy": "O 65%, S 18%, H 17%", "motion": "bends SO₄ groups"}, {"frequency_cm-1": 620, "symmetry": "Au (∥ b)", "relative_intensity": 2, "raman_active": false, "kinetic_energy": "O 70%, S 19%", "motion": "bends SO₄ groups"}, {"frequency_cm-1": 621, "symmetry": "Bu (⊥ b)", "relative_intensity": 6, "raman_active": false, "kinetic_energy": "O 68%, S 20%", "motion": "bends SO₄ groups"}, {"frequency_cm-1": 624, "symmetry": "Bg", "relative_intensity": null, "raman_active": true, "kinetic_energy": "O 74%, S 19%", "motion": "bends SO₄ groups"}, {"frequency_cm-1": 647, "symmetry": "Au (∥ b)", "relative_intensity": 12, "raman_active": false, "kinetic_energy": "H 78%, O 17%", "motion": "turns H₂O groups"}, {"frequency_cm-1": 655, "symmetry": "Ag", "relative_intensity": null, "raman_active": true, "kinetic_energy": "H 72%, O 22%", "motion": "turns H₂O groups"}, {"frequency_cm-1": 685, "symmetry": "Bu (⊥ b)", "relative_intensity": 1, "raman_active": false, "kinetic_energy": "H 64%, O 30%", "motion": "turns H₂O groups"}, {"frequency_cm-1": 698, "symmetry": "Bg", "relative_intensity": null, "raman_active": true, "kinetic_energy": "H 69%, O 26%", "motion": "turns H₂O groups"}, {"frequency_cm-1": 719, "symmetry": "Bg", "relative_intensity": null, "raman_active": true, "kinetic_energy": "H 95%", "motion": "turns H₂O groups"}, {"frequency_cm-1": 723, "symmetry": "Au (∥ b)", "relative_intensity": 6, "raman_active": false, "kinetic_energy": "H 94%", "motion": "turns H₂O groups"}, {"frequency_cm-1": 729, "symmetry": "Ag", "relative_intensity": null, "raman_active": true, "kinetic_energy": "H 94%", "motion": "turns H₂O groups"}, {"frequency_cm-1": 745, "symmetry": "Ag", "relative_intensity": null, "raman_active": true, "kinetic_energy": "H 90%", "motion": "turns H₂O groups"}, {"frequency_cm-1": 752, "symmetry": "Bu (⊥ b)", "relative_intensity": 28, "raman_active": false, "kinetic_energy": "H 93%", "motion": "turns H₂O groups"}, {"frequency_cm-1": 765, "symmetry": "Bu (⊥ b)", "relative_intensity": 11, "raman_active": false, "kinetic_energy": "H 92%", "motion": "turns H₂O groups"}, {"frequency_cm-1": 795, "symmetry": "Bg", "relative_intensity": null, "raman_active": true, "kinetic_energy": "H 86%", "motion": "turns H₂O groups"}, {"frequency_cm-1": 808, "symmetry": "Au (∥ b)", "relative_intensity": 28, "raman_active": false, "kinetic_energy": "H 88%", "motion": "turns H₂O groups"}, {"frequency_cm-1": 889, "symmetry": "Bu (⊥ b)", "relative_intensity": 14, "raman_active": false, "kinetic_energy": "H 90%", "motion": "turns H₂O groups"}, {"frequency_cm-1": 894, "symmetry": "Au (∥ b)", "relative_intensity": 0, "raman_active": false, "kinetic_energy": "H 88%", "motion": "turns H₂O groups"}, {"frequency_cm-1": 904, "symmetry": "Ag", "relative_intensity": null, "raman_active": true, "kinetic_energy": "H 84%, O 15%", "motion": "turns H₂O groups"}, {"frequency_cm-1": 906, "symmetry": "Bg", "relative_intensity": null, "raman_active": true, "kinetic_energy": "H 86%", "motion": "turns H₂O groups"}, {"frequency_cm-1": 953, "symmetry": "Bg", "relative_intensity": null, "raman_active": true, "kinetic_energy": "H 80%, O 18%", "motion": "turns H₂O groups"}, {"frequency_cm-1": 958, "symmetry": "Ag", "relative_intensity": null, "raman_active": true, "kinetic_energy": "H 93%", "motion": "turns H₂O groups"}, {"frequency_cm-1": 958, "symmetry": "Bu (⊥ b)", "relative_intensity": 7, "raman_active": false, "kinetic_energy": "H 85%", "motion": "turns H₂O groups"}, {"frequency_cm-1": 960, "symmetry": "Au (∥ b)", "relative_intensity": 0, "raman_active": false, "kinetic_energy": "H 73%, O 23%", "motion": "turns H₂O groups"}, {"frequency_cm-1": 976, "symmetry": "Ag", "relative_intensity": null, "raman_active": true, "kinetic_energy": "O 94%", "motion": "stretches S–O symmetrically"}, {"frequency_cm-1": 979, "symmetry": "Bu (⊥ b)", "relative_intensity": 6, "raman_active": false, "kinetic_energy": "O 87%", "motion": "stretches S–O symmetrically"}, {"frequency_cm-1": 980, "symmetry": "Au (∥ b)", "relative_intensity": 0, "raman_active": false, "kinetic_energy": "O 79%, H 19%", "motion": "stretches S–O symmetrically"}, {"frequency_cm-1": 984, "symmetry": "Bg", "relative_intensity": null, "raman_active": true, "kinetic_energy": "O 81%, H 18%", "motion": "stretches S–O symmetrically"}, {"frequency_cm-1": 1051, "symmetry": "Ag", "relative_intensity": null, "raman_active": true, "kinetic_energy": "O 53%, S 43%", "motion": "stretches S–O antisymmetrically"}, {"frequency_cm-1": 1059, "symmetry": "Bu (⊥ b)", "relative_intensity": 62, "raman_active": false, "kinetic_energy": "O 52%, S 44%", "motion": "stretches S–O antisymmetrically"}, {"frequency_cm-1": 1060, "symmetry": "Au (∥ b)", "relative_intensity": 2, "raman_active": false, "kinetic_energy": "O 52%, S 41%", "motion": "stretches S–O antisymmetrically"}, {"frequency_cm-1": 1068, "symmetry": "Bg", "relative_intensity": null, "raman_active": true, "kinetic_energy": "O 53%, S 42%", "motion": "stretches S–O antisymmetrically"}, {"frequency_cm-1": 1099, "symmetry": "Bu (⊥ b)", "relative_intensity": 53, "raman_active": false, "kinetic_energy": "O 55%, S 42%", "motion": "stretches S–O antisymmetrically"}, {"frequency_cm-1": 1102, "symmetry": "Ag", "relative_intensity": null, "raman_active": true, "kinetic_energy": "O 54%, S 41%", "motion": "stretches S–O antisymmetrically"}, {"frequency_cm-1": 1110, "symmetry": "Au (∥ b)", "relative_intensity": 22, "raman_active": false, "kinetic_energy": "O 54%, S 42%", "motion": "stretches S–O antisymmetrically"}, {"frequency_cm-1": 1161, "symmetry": "Bg", "relative_intensity": null, "raman_active": true, "kinetic_energy": "O 53%, S 43%", "motion": "stretches S–O antisymmetrically"}, {"frequency_cm-1": 1165, "symmetry": "Au (∥ b)", "relative_intensity": 39, "raman_active": false, "kinetic_energy": "O 56%, S 44%", "motion": "stretches S–O antisymmetrically"}, {"frequency_cm-1": 1168, "symmetry": "Bu (⊥ b)", "relative_intensity": 23, "raman_active": false, "kinetic_energy": "O 55%, S 43%", "motion": "stretches S–O antisymmetrically"}, {"frequency_cm-1": 1195, "symmetry": "Ag", "relative_intensity": null, "raman_active": true, "kinetic_energy": "O 54%, S 42%", "motion": "stretches S–O antisymmetrically"}, {"frequency_cm-1": 1201, "symmetry": "Bg", "relative_intensity": null, "raman_active": true, "kinetic_energy": "O 55%, S 43%", "motion": "stretches S–O antisymmetrically"}, {"frequency_cm-1": 1627, "symmetry": "Bu (⊥ b)", "relative_intensity": 0, "raman_active": false, "kinetic_energy": "H 94%", "motion": "bends H₂O groups"}, {"frequency_cm-1": 1630, "symmetry": "Au (∥ b)", "relative_intensity": 0, "raman_active": false, "kinetic_energy": "H 94%", "motion": "bends H₂O groups"}, {"frequency_cm-1": 1632, "symmetry": "Ag", "relative_intensity": null, "raman_active": true, "kinetic_energy": "H 94%", "motion": "bends H₂O groups"}, {"frequency_cm-1": 1637, "symmetry": "Bg", "relative_intensity": null, "raman_active": true, "kinetic_energy": "H 94%", "motion": "bends H₂O groups"}, {"frequency_cm-1": 1675, "symmetry": "Ag", "relative_intensity": null, "raman_active": true, "kinetic_energy": "H 93%", "motion": "bends H₂O groups"}, {"frequency_cm-1": 1677, "symmetry": "Bg", "relative_intensity": null, "raman_active": true, "kinetic_energy": "H 93%", "motion": "bends H₂O groups"}, {"frequency_cm-1": 1679, "symmetry": "Au (∥ b)", "relative_intensity": 0, "raman_active": false, "kinetic_energy": "H 93%", "motion": "bends H₂O groups"}, {"frequency_cm-1": 1682, "symmetry": "Bu (⊥ b)", "relative_intensity": 19, "raman_active": false, "kinetic_energy": "H 93%", "motion": "bends H₂O groups"}, {"frequency_cm-1": 3307, "symmetry": "Ag", "relative_intensity": null, "raman_active": true, "kinetic_energy": "H 94%", "motion": "stretches O–H"}, {"frequency_cm-1": 3308, "symmetry": "Au (∥ b)", "relative_intensity": 86, "raman_active": false, "kinetic_energy": "H 94%", "motion": "stretches O–H"}, {"frequency_cm-1": 3317, "symmetry": "Bu (⊥ b)", "relative_intensity": 88, "raman_active": false, "kinetic_energy": "H 96%", "motion": "stretches O–H symmetrically"}, {"frequency_cm-1": 3323, "symmetry": "Bg", "relative_intensity": null, "raman_active": true, "kinetic_energy": "H 95%", "motion": "stretches O–H"}, {"frequency_cm-1": 3326, "symmetry": "Ag", "relative_intensity": null, "raman_active": true, "kinetic_energy": "H 94%", "motion": "stretches O–H"}, {"frequency_cm-1": 3327, "symmetry": "Au (∥ b)", "relative_intensity": 74, "raman_active": false, "kinetic_energy": "H 94%", "motion": "stretches O–H"}, {"frequency_cm-1": 3337, "symmetry": "Bg", "relative_intensity": null, "raman_active": true, "kinetic_energy": "H 93%", "motion": "stretches O–H antisymmetrically"}, {"frequency_cm-1": 3346, "symmetry": "Bu (⊥ b)", "relative_intensity": 17, "raman_active": false, "kinetic_energy": "H 92%", "motion": "stretches O–H antisymmetrically"}, {"frequency_cm-1": 3489, "symmetry": "Au (∥ b)", "relative_intensity": 15, "raman_active": false, "kinetic_energy": "H 96%", "motion": "stretches O–H symmetrically"}, {"frequency_cm-1": 3491, "symmetry": "Bu (⊥ b)", "relative_intensity": 79, "raman_active": false, "kinetic_energy": "H 94%", "motion": "stretches O–H"}, {"frequency_cm-1": 3492, "symmetry": "Ag", "relative_intensity": null, "raman_active": true, "kinetic_energy": "H 94%", "motion": "stretches O–H"}, {"frequency_cm-1": 3493, "symmetry": "Bg", "relative_intensity": null, "raman_active": true, "kinetic_energy": "H 96%", "motion": "stretches O–H symmetrically"}, {"frequency_cm-1": 3510, "symmetry": "Bu (⊥ b)", "relative_intensity": 100, "raman_active": false, "kinetic_energy": "H 94%", "motion": "stretches O–H"}, {"frequency_cm-1": 3510, "symmetry": "Ag", "relative_intensity": null, "raman_active": true, "kinetic_energy": "H 94%", "motion": "stretches O–H"}, {"frequency_cm-1": 3530, "symmetry": "Au (∥ b)", "relative_intensity": 4, "raman_active": false, "kinetic_energy": "H 93%", "motion": "stretches O–H antisymmetrically"}, {"frequency_cm-1": 3536, "symmetry": "Bg", "relative_intensity": null, "raman_active": true, "kinetic_energy": "H 93%", "motion": "stretches O–H antisymmetrically"}]}, "ground_state": {"method": "r²SCAN", "program": "dft", "energy_above_hull_meV_per_atom": 0, "magnetic_order": "none"}, "notes_on_the_results": {"notes": ["The second strongest line, at 3317 cm⁻¹, is 88% as strong as the strongest, so a small error could make them change places.", "The Born charges, as means over directions and each element's atoms, are 1.13 for Na, 2.31 for Zn, 0.60 for H, 3.36 for S and −1.34 for O. A line's dipole needn't follow from the mean Born charges, since their principal values run from 0.26 to 1.33 for H and from −2.45 to −0.80 for O."]}, "run_times": {"this_property": ["r²SCAN DFPT Γ-point phonons, permittivity and Born charges with their ground state (50 atoms, 24 k-points, further k-points of its own for the field's response): 2.7 min on 16 vCPUs (Intel Xeon)."]}}